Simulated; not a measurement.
{"material": "amorphous Y₀.₇Ta₀.₃O₁.₅₄N₀.₁₇ on GaN", "family": "amorphous insulators on GaN and silicon carbide", "design": {"channel": "GaN", "host": "Y", "guest": "Ta", "share": 0.3, "nitrogen": 0.1}, "what": "one periodic stack of amorphous Y₀.₇Ta₀.₃O₁.₅₄N₀.₁₇ and GaN(0001), with two interfaces", "formula": "Ga120Ta12Y28H18N128O69", "method": "Quenched from the melt with the learned potential PET-MAD, and partly relaxed in r²SCAN with the channel's inner planes held. The barriers use this stack's line-up, HSE06 edges for the channel, and dielectric-dependent PBE0 edges for the vibrating glass. The channel is two mirrored halves, whose backs are capped with hydrogen and face each other across a gap.", "check_against_measurements": {"summary": "Barriers for holes were compared with 18 photoemission values from three groups, mostly of simple oxides on GaN. A change of insulator within one group's values was 0.63 eV off, against 1.03 eV for predicting no change, but among the metal oxides alone it was hardly better than predicting no change. Barriers for electrons failed the same check (1.6 eV off, no better than no change), and oxynitrides, the interface's own dipole and the other properties are unchecked.", "properties": {"barrier for holes": {"bar": "missed, with an error in a change of 0.63 eV, where 0.5 was allowed and predicting no change gives 1.03", "least_change_taken_as_resolved": "0.65 eV"}}, "failed": {"barrier for electrons": "an error in a change of 1.63 eV, against a bar of 0.50 and 1.60 for predicting no change"}}, "known_limit": "Against 12 measured cases on GaN and SiC, ten of this method's conduction edges were within about 0.8 eV, as often high as low. MgO's was about 3 eV too low, and that of an oxide of Al and Ti 1.5 eV too high. So a change in the barrier for electrons between insulators was no better than predicting none.", "caveats": ["By our own rule, a cell is partly crystallised if its cations' strongest Bragg peak is over half a perfect crystal's. Glassy ones have 0.15 to 0.4 of it, and some lie between.", "The hybrid's gaps of these glasses can miss those of real films by about 2 eV either way. Silica's is 9.9 eV against a measured 8.9 (Afanas'ev and Stesmans, 2000), and MgO's barriers on GaN are 2.3 eV for holes and 0.1 for electrons, against a measured 1.2 and 2.8 (Supardan and colleagues, 2019)."], "quench_ps": 13.8, "partly_crystallised": false, "strongest_bragg_peak_of_the_cations": 0.199, "barriers_ev": {"electrons": 1.535, "holes": 0.581}, "r2scan_gap_at_one_k_point_ev": 2.352, "largest_force_left_ev_angstrom": 0.067, "structure_from_learned_potential": {"lattice_angstrom": [[9.567, 5.524, 0.0], [-9.567, 5.524, 0.0], [0.0, 0.0, 46.901]], "sites_fractional": [["Ga", 0.9984, 0.5023, 0.5986], ["Ga", 0.1648, 0.8319, 0.5994], ["Ga", 0.9966, 0.9983, 0.5902], ["Ga", 0.1545, 0.3288, 0.5995], ["Ga", 0.3379, 0.6757, 0.6001], ["Ga", 0.325, 0.1642, 0.6005], ["Ga", 0.4926, 0.4985, 0.6], ["Ga", 0.6654, 0.8283, 0.5958], ["Ga", 0.4922, 0.0066, 0.5979], ["Ga", 0.6679, 0.3343, 0.6004], ["Ga", 0.8272, 0.6629, 0.5985], ["Ga", 0.823, 0.1606, 0.5998], ["N", 0.1674, 0.6677, 0.5852], ["N", 0.324, 0.0006, 0.5845], ["N", 0.1637, 0.1674, 0.5844], ["N", 0.3258, 0.499, 0.5863], ["N", 0.5015, 0.8406, 0.5847], ["N", 0.4952, 0.3305, 0.5871], ["N", 0.6604, 0.659, 0.5838], ["N", 0.831, 0.0006, 0.5838], ["N", 0.6624, 0.1678, 0.5846], ["N", 0.8311, 0.4998, 0.5846], ["N", 0.9964, 0.8303, 0.5848], ["N", 0.9899, 0.3299, 0.5853], ["Ga", 0.1672, 0.6665, 0.5434], ["Ga", 0.3321, 0.0003, 0.543], ["Ga", 0.169, 0.169, 0.5422], ["Ga", 0.3327, 0.5004, 0.5439], ["Ga", 0.4993, 0.8342, 0.543], ["Ga", 0.5, 0.3331, 0.5442], ["Ga", 0.6657, 0.6646, 0.5426], ["Ga", 0.8315, 0.0009, 0.5417], ["Ga", 0.6662, 0.1673, 0.5432], ["Ga", 0.8328, 0.4991, 0.5432], ["Ga", 0.9998, 0.8307, 0.5422], ["Ga", 0.9985, 0.3329, 0.5435], ["N", 0.0, 0.5, 0.5292], ["N", 0.1667, 0.8333, 0.5292], ["N", 0.0, 0.0, 0.5292], ["N", 0.1667, 0.3333, 0.5292], ["N", 0.3333, 0.6667, 0.5292], ["N", 0.3333, 0.1667, 0.5292], ["N", 0.5, 0.5, 0.5292], ["N", 0.6667, 0.8333, 0.5292], ["N", 0.5, 0.0, 0.5292], ["N", 0.6667, 0.3333, 0.5292], ["N", 0.8333, 0.6667, 0.5292], ["N", 0.8333, 0.1667, 0.5292], ["Ga", 0.0, 0.5, 0.4875], ["Ga", 0.1667, 0.8333, 0.4875], ["Ga", 0.0, 0.0, 0.4875], ["Ga", 0.1667, 0.3333, 0.4875], ["Ga", 0.3333, 0.6667, 0.4875], ["Ga", 0.3333, 0.1667, 0.4875], ["Ga", 0.5, 0.5, 0.4875], ["Ga", 0.6667, 0.8333, 0.4875], ["Ga", 0.5, 0.0, 0.4875], ["Ga", 0.6667, 0.3333, 0.4875], ["Ga", 0.8333, 0.6667, 0.4875], ["Ga", 0.8333, 0.1667, 0.4875], ["N", 0.1667, 0.6667, 0.4738], ["N", 0.3333, 1.0, 0.4738], ["N", 0.1667, 0.1667, 0.4738], ["N", 0.3333, 0.5, 0.4738], ["N", 0.5, 0.8333, 0.4738], ["N", 0.5, 0.3333, 0.4738], ["N", 0.6667, 0.6667, 0.4738], ["N", 0.8333, 1.0, 0.4738], ["N", 0.6667, 0.1667, 0.4738], ["N", 0.8333, 0.5, 0.4738], ["N", 0.0, 0.8333, 0.4738], ["N", 1.0, 0.3333, 0.4738], ["Ga", 0.1667, 0.6667, 0.4321], ["Ga", 0.3333, 1.0, 0.4321], ["Ga", 0.1667, 0.1667, 0.4321], ["Ga", 0.3333, 0.5, 0.4321], ["Ga", 0.5, 0.8333, 0.4321], ["Ga", 0.5, 0.3333, 0.4321], ["Ga", 0.6667, 0.6667, 0.4321], ["Ga", 0.8333, 1.0, 0.4321], ["Ga", 0.6667, 0.1667, 0.4321], ["Ga", 0.8333, 0.5, 0.4321], ["Ga", 0.0, 0.8333, 0.4321], ["Ga", 1.0, 0.3333, 0.4321], ["N", 0.0, 0.5, 0.4185], ["N", 0.1667, 0.8333, 0.4185], ["N", 0.0, 0.0, 0.4185], ["N", 0.1667, 0.3333, 0.4185], ["N", 0.3333, 0.6667, 0.4185], ["N", 0.3333, 0.1667, 0.4185], ["N", 0.5, 0.5, 0.4185], ["N", 0.6667, 0.8333, 0.4185], ["N", 0.5, 0.0, 0.4185], ["N", 0.6667, 0.3333, 0.4185], ["N", 0.8333, 0.6667, 0.4185], ["N", 0.8333, 0.1667, 0.4185], ["Ga", 0.0, 0.5, 0.3767], ["Ga", 0.1667, 0.8333, 0.3767], ["Ga", 0.0, 0.0, 0.3767], ["Ga", 0.1667, 0.3333, 0.3767], ["Ga", 0.3333, 0.6667, 0.3767], ["Ga", 0.3333, 0.1667, 0.3767], ["Ga", 0.5, 0.5, 0.3767], ["Ga", 0.6667, 0.8333, 0.3767], ["Ga", 0.5, 0.0, 0.3767], ["Ga", 0.6667, 0.3333, 0.3767], ["Ga", 0.8333, 0.6667, 0.3767], ["Ga", 0.8333, 0.1667, 0.3767], ["N", 0.1667, 0.6667, 0.3631], ["N", 0.3333, 1.0, 0.3631], ["N", 0.1667, 0.1667, 0.3631], ["N", 0.3333, 0.5, 0.3631], ["N", 0.5, 0.8333, 0.3631], ["N", 0.5, 0.3333, 0.3631], ["N", 0.6667, 0.6667, 0.3631], ["N", 0.8333, 1.0, 0.3631], ["N", 0.6667, 0.1667, 0.3631], ["N", 0.8333, 0.5, 0.3631], ["N", 0.0, 0.8333, 0.3631], ["N", 1.0, 0.3333, 0.3631], ["H", 0.3333, 1.0, 0.3413], ["H", 0.1667, 0.1667, 0.3413], ["H", 0.3333, 0.5, 0.3413], ["H", 0.5, 0.8333, 0.3413], ["H", 0.6667, 0.6667, 0.3413], ["H", 0.6667, 0.1667, 0.3413], ["H", 0.8333, 0.5, 0.3413], ["H", 0.0, 0.8333, 0.3413], ["H", 1.0, 0.3333, 0.3413], ["Ga", 0.0075, 0.5068, 0.9991], ["Ga", 0.1732, 0.8394, 0.0008], ["Ga", 0.0045, 0.0081, 0.9964], ["Ga", 0.1745, 0.3405, 0.0018], ["Ga", 0.338, 0.6706, 0.0005], ["Ga", 0.3342, 0.1709, 0.0013], ["Ga", 0.5024, 0.5003, 0.9977], ["Ga", 0.6687, 0.8388, 0.0001], ["Ga", 0.5034, 0.0024, 0.0008], ["Ga", 0.6699, 0.3364, 0.9967], ["Ga", 0.8355, 0.6698, 0.0067], ["Ga", 0.8332, 0.1662, 0.9988], ["N", 0.17, 0.6709, 0.014], ["N", 0.3376, 0.0059, 0.0145], ["N", 0.1671, 0.1683, 0.0141], ["N", 0.3418, 0.5061, 0.0144], ["N", 0.5032, 0.8374, 0.0144], ["N", 0.505, 0.3365, 0.0125], ["N", 0.6675, 0.6689, 0.0134], ["N", 0.8382, 0.0032, 0.0131], ["N", 0.6699, 0.1721, 0.0129], ["N", 0.8366, 0.502, 0.013], ["N", 0.003, 0.8397, 0.0124], ["N", 0.002, 0.3362, 0.0125], ["Ga", 0.1672, 0.6669, 0.0554], ["Ga", 0.3345, 0.0012, 0.0557], ["Ga", 0.1664, 0.1663, 0.0554], ["Ga", 0.335, 0.5011, 0.0555], ["Ga", 0.5002, 0.8339, 0.0556], ["Ga", 0.5012, 0.3342, 0.0546], ["Ga", 0.6646, 0.6666, 0.0557], ["Ga", 0.8346, 0.0008, 0.0547], ["Ga", 0.6672, 0.1676, 0.0547], ["Ga", 0.8334, 0.498, 0.0555], ["Ga", 0.0022, 0.8365, 0.0555], ["Ga", 0.9999, 0.3332, 0.0548], ["N", 0.0, 0.5, 0.069], ["N", 0.1667, 0.8333, 0.069], ["N", 0.0, 0.0, 0.069], ["N", 0.1667, 0.3333, 0.069], ["N", 0.3333, 0.6667, 0.069], ["N", 0.3333, 0.1667, 0.069], ["N", 0.5, 0.5, 0.069], ["N", 0.6667, 0.8333, 0.069], ["N", 0.5, 0.0, 0.069], ["N", 0.6667, 0.3333, 0.069], ["N", 0.8333, 0.6667, 0.069], ["N", 0.8333, 0.1667, 0.069], ["Ga", 0.0, 0.5, 0.1108], ["Ga", 0.1667, 0.8333, 0.1108], ["Ga", 0.0, 0.0, 0.1108], ["Ga", 0.1667, 0.3333, 0.1108], ["Ga", 0.3333, 0.6667, 0.1108], ["Ga", 0.3333, 0.1667, 0.1108], ["Ga", 0.5, 0.5, 0.1108], ["Ga", 0.6667, 0.8333, 0.1108], ["Ga", 0.5, 0.0, 0.1108], ["Ga", 0.6667, 0.3333, 0.1108], ["Ga", 0.8333, 0.6667, 0.1108], ["Ga", 0.8333, 0.1667, 0.1108], ["N", 0.1667, 0.6667, 0.1244], ["N", 0.3333, 1.0, 0.1244], ["N", 0.1667, 0.1667, 0.1244], ["N", 0.3333, 0.5, 0.1244], ["N", 0.5, 0.8333, 0.1244], ["N", 0.5, 0.3333, 0.1244], ["N", 0.6667, 0.6667, 0.1244], ["N", 0.8333, 1.0, 0.1244], ["N", 0.6667, 0.1667, 0.1244], ["N", 0.8333, 0.5, 0.1244], ["N", 0.0, 0.8333, 0.1244], ["N", 1.0, 0.3333, 0.1244], ["Ga", 0.1667, 0.6667, 0.1661], ["Ga", 0.3333, 1.0, 0.1661], ["Ga", 0.1667, 0.1667, 0.1661], ["Ga", 0.3333, 0.5, 0.1661], ["Ga", 0.5, 0.8333, 0.1661], ["Ga", 0.5, 0.3333, 0.1661], ["Ga", 0.6667, 0.6667, 0.1661], ["Ga", 0.8333, 1.0, 0.1661], ["Ga", 0.6667, 0.1667, 0.1661], ["Ga", 0.8333, 0.5, 0.1661], ["Ga", 0.0, 0.8333, 0.1661], ["Ga", 1.0, 0.3333, 0.1661], ["N", 0.0, 0.5, 0.1798], ["N", 0.1667, 0.8333, 0.1798], ["N", 0.0, 0.0, 0.1798], ["N", 0.1667, 0.3333, 0.1798], ["N", 0.3333, 0.6667, 0.1798], ["N", 0.3333, 0.1667, 0.1798], ["N", 0.5, 0.5, 0.1798], ["N", 0.6667, 0.8333, 0.1798], ["N", 0.5, 0.0, 0.1798], ["N", 0.6667, 0.3333, 0.1798], ["N", 0.8333, 0.6667, 0.1798], ["N", 0.8333, 0.1667, 0.1798], ["Ga", 0.0, 0.5, 0.2215], ["Ga", 0.1667, 0.8333, 0.2215], ["Ga", 0.0, 0.0, 0.2215], ["Ga", 0.1667, 0.3333, 0.2215], ["Ga", 0.3333, 0.6667, 0.2215], ["Ga", 0.3333, 0.1667, 0.2215], ["Ga", 0.5, 0.5, 0.2215], ["Ga", 0.6667, 0.8333, 0.2215], ["Ga", 0.5, 0.0, 0.2215], ["Ga", 0.6667, 0.3333, 0.2215], ["Ga", 0.8333, 0.6667, 0.2215], ["Ga", 0.8333, 0.1667, 0.2215], ["N", 0.1667, 0.6667, 0.2352], ["N", 0.3333, 1.0, 0.2352], ["N", 0.1667, 0.1667, 0.2352], ["N", 0.3333, 0.5, 0.2352], ["N", 0.5, 0.8333, 0.2352], ["N", 0.5, 0.3333, 0.2352], ["N", 0.6667, 0.6667, 0.2352], ["N", 0.8333, 1.0, 0.2352], ["N", 0.6667, 0.1667, 0.2352], ["N", 0.8333, 0.5, 0.2352], ["N", 0.0, 0.8333, 0.2352], ["N", 1.0, 0.3333, 0.2352], ["H", 0.3333, 1.0, 0.2569], ["H", 0.1667, 0.1667, 0.2569], ["H", 0.3333, 0.5, 0.2569], ["H", 0.5, 0.8333, 0.2569], ["H", 0.6667, 0.6667, 0.2569], ["H", 0.6667, 0.1667, 0.2569], ["H", 0.8333, 0.5, 0.2569], ["H", 0.0, 0.8333, 0.2569], ["H", 1.0, 0.3333, 0.2569], ["O", 0.937, 0.2818, 0.8382], ["Y", 0.3111, 0.9793, 0.6691], ["Y", 0.9795, 0.9716, 0.8463], ["Y", 0.0295, 0.452, 0.8021], ["Y", 0.6714, 0.666, 0.6643], ["O", 0.3546, 0.646, 0.7023], ["O", 0.1342, 0.8838, 0.8515], ["O", 0.4857, 0.1639, 0.9146], ["O", 0.357, 0.6924, 0.9044], ["O", 0.6775, 0.8401, 0.6904], ["O", 0.3005, 0.1601, 0.6413], ["Y", 0.6653, 0.4754, 0.8055], ["O", 0.4688, 0.5279, 0.7552], ["O", 0.5152, 0.263, 0.8597], ["Y", 0.8992, 0.9251, 0.7058], ["Ta", 0.2387, 0.8464, 0.8259], ["Y", 0.6954, 0.243, 0.8459], ["O", 0.8488, 0.7005, 0.6966], ["O", 0.1724, 0.7778, 0.7085], ["Y", 0.224, 0.9147, 0.7505], ["O", 0.3309, 0.6971, 0.7546], ["O", 0.6653, 0.8403, 0.9615], ["O", 0.487, 0.0005, 0.9613], ["O", 0.1961, 0.8605, 0.9622], ["N", 0.4602, 0.0271, 0.7604], ["Ta", 0.1805, 0.6139, 0.7198], ["O", 0.6812, 0.3394, 0.64], ["O", 0.5256, 0.5052, 0.9587], ["O", 0.8732, 0.757, 0.8636], ["O", 0.3722, 0.7034, 0.639], ["O", 0.7525, 0.5344, 0.8962], ["Y", 0.5417, 0.8323, 0.7246], ["O", 0.1716, 0.2876, 0.7449], ["Y", 0.5893, 0.1606, 0.7221], ["O", 0.4335, 0.3311, 0.8041], ["N", 0.3782, 0.8358, 0.8516], ["O", 0.781, 0.1285, 0.6387], ["O", 0.5662, 0.3213, 0.7517], ["O", 0.6835, 0.8202, 0.6339], ["O", 0.7073, 0.7775, 0.9105], ["Y", 0.5027, 0.664, 0.9349], ["O", 0.1838, 0.4177, 0.8707], ["Y", 0.5915, 0.9278, 0.6548], ["Ta", 0.2628, 0.6284, 0.8697], ["Ta", 0.3831, 0.5937, 0.7789], ["N", 0.7445, 0.8737, 0.751], ["O", 0.1323, 0.6312, 0.8375], ["O", 0.5673, 0.4806, 0.6984], ["Y", 0.7618, 0.0593, 0.782], ["O", 0.8396, 0.2943, 0.8887], ["N", 0.0179, 0.0377, 0.9556], ["Y", 0.5606, 0.3857, 0.924], ["Y", 0.193, 0.6934, 0.935], ["O", 0.0899, 0.586, 0.894], ["O", 0.0149, 0.9042, 0.7438], ["Y", 0.9965, 0.6805, 0.6648], ["N", 0.121, 0.2931, 0.639], ["N", 0.2395, 0.4549, 0.8013], ["O", 0.4084, 0.1661, 0.6988], ["O", 0.364, 0.0373, 0.817], ["Y", 0.8623, 0.3243, 0.6622], ["Y", 0.3777, 0.3941, 0.8469], ["Ta", 0.4619, 0.1694, 0.7838], ["Y", 0.1525, 0.2156, 0.7894], ["N", 0.0737, 0.4739, 0.6934], ["O", 0.0563, 0.5081, 0.7517], ["O", 0.341, 0.6711, 0.9618], ["O", 0.999, 0.51, 0.6383], ["O", 0.2793, 0.1292, 0.7653], ["O", 0.2612, 0.2021, 0.9064], ["O", 0.2221, 0.3532, 0.9637], ["Y", 0.5021, 0.3252, 0.6631], ["O", 0.5014, 0.964, 0.6952], ["O", 0.6493, 0.0227, 0.8261], ["O", 0.2843, 0.3307, 0.6863], ["O", 0.5016, 0.5179, 0.8967], ["O", 0.9855, 0.1521, 0.6924], ["O", 0.9227, 0.0765, 0.8793], ["Y", 0.9431, 0.608, 0.8663], ["O", 0.2682, 0.9125, 0.9099], ["O", 0.4686, 0.0161, 0.6369], ["O", 0.4065, 0.618, 0.8489], ["O", 0.8336, 0.6652, 0.6376], ["Ta", 0.6831, 0.6541, 0.879], ["O", 0.1885, 0.1693, 0.8432], ["Y", 0.3261, 0.0916, 0.8748], ["O", 0.8367, 0.4679, 0.831], ["Ta", 0.9904, 0.2686, 0.8756], ["O", 0.1596, 0.8279, 0.6387], ["O", 0.7912, 0.636, 0.773], ["O", 0.6741, 0.8222, 0.8588], ["Ta", 0.3603, 0.0303, 0.9412], ["O", 0.6469, 0.2581, 0.801], ["Ta", 0.1549, 0.2078, 0.9378], ["Y", 0.3732, 0.3227, 0.7298], ["O", 0.4865, 0.4961, 0.6401], ["O", 0.1591, 0.7904, 0.7893], ["O", 0.9587, 0.2491, 0.7806], ["Ta", 0.1383, 0.1803, 0.6671], ["O", 0.6935, 0.3554, 0.9574], ["O", 0.5281, 0.7518, 0.7995], ["O", 0.6114, 0.5563, 0.8424], ["O", 0.0877, 0.9854, 0.6771], ["Ta", 0.5427, 0.8308, 0.8367], ["Y", 0.8653, 0.3406, 0.9363], ["Y", 0.821, 0.9872, 0.9323], ["O", 0.7578, 0.1267, 0.7377], ["Ta", 0.8688, 0.8386, 0.7709], ["O", 0.0286, 0.2596, 0.9195], ["Y", 0.984, 0.289, 0.7319], ["Y", 0.2672, 0.5121, 0.6628], ["N", 0.9261, 0.9766, 0.8006], ["Y", 0.7353, 0.5174, 0.7258], ["O", 0.3231, 0.1649, 0.9607], ["O", 0.8164, 0.156, 0.9595], ["O", 0.0173, 0.5198, 0.9597], ["O", 0.7595, 0.3588, 0.7011]]}, "structure_after_r2scan": {"lattice_angstrom": [[9.567, 5.524, 0.0], [-9.567, 5.524, 0.0], [0.0, 0.0, 46.901]], "sites_fractional": [["Ga", 0.9984, 0.5004, 0.5988], ["Ga", 0.1656, 0.8294, 0.5991], ["Ga", 0.997, 0.9967, 0.5909], ["Ga", 0.1549, 0.3248, 0.5996], ["Ga", 0.3369, 0.6718, 0.6003], ["Ga", 0.3253, 0.1601, 0.6002], ["Ga", 0.4929, 0.4955, 0.6], ["Ga", 0.665, 0.8245, 0.596], ["Ga", 0.4936, 0.0028, 0.598], ["Ga", 0.669, 0.332, 0.6004], ["Ga", 0.8282, 0.6611, 0.5986], ["Ga", 0.8239, 0.1586, 0.5996], ["N", 0.1674, 0.6651, 0.5851], ["N", 0.3259, 0.9979, 0.5844], ["N", 0.1647, 0.1644, 0.5841], ["N", 0.3262, 0.496, 0.5862], ["N", 0.5014, 0.8369, 0.5847], ["N", 0.4958, 0.3279, 0.587], ["N", 0.6608, 0.6561, 0.5837], ["N", 0.8307, 0.9975, 0.5838], ["N", 0.663, 0.1654, 0.5845], ["N", 0.8315, 0.498, 0.5845], ["N", 0.9971, 0.8289, 0.5847], ["N", 0.9909, 0.3282, 0.5854], ["Ga", 0.1672, 0.6661, 0.5435], ["Ga", 0.3324, 0.0001, 0.5431], ["Ga", 0.1689, 0.1686, 0.5423], ["Ga", 0.3327, 0.5001, 0.5441], ["Ga", 0.4993, 0.8338, 0.5432], ["Ga", 0.5001, 0.3329, 0.5443], ["Ga", 0.6657, 0.6642, 0.5427], ["Ga", 0.8316, 0.0006, 0.5419], ["Ga", 0.6662, 0.1671, 0.5433], ["Ga", 0.8328, 0.499, 0.5433], ["Ga", 0.9999, 0.8307, 0.5424], ["Ga", 0.9986, 0.3329, 0.5437], ["N", 0.0, 0.5, 0.5292], ["N", 0.1667, 0.8333, 0.5292], ["N", 0.0, 0.0, 0.5292], ["N", 0.1667, 0.3333, 0.5292], ["N", 0.3333, 0.6667, 0.5292], ["N", 0.3333, 0.1667, 0.5292], ["N", 0.5, 0.5, 0.5292], ["N", 0.6667, 0.8333, 0.5292], ["N", 0.5, 0.0, 0.5292], ["N", 0.6667, 0.3333, 0.5292], ["N", 0.8333, 0.6667, 0.5292], ["N", 0.8333, 0.1667, 0.5292], ["Ga", 0.0, 0.5, 0.4875], ["Ga", 0.1667, 0.8333, 0.4875], ["Ga", 0.0, 0.0, 0.4875], ["Ga", 0.1667, 0.3333, 0.4875], ["Ga", 0.3333, 0.6667, 0.4875], ["Ga", 0.3333, 0.1667, 0.4875], ["Ga", 0.5, 0.5, 0.4875], ["Ga", 0.6667, 0.8333, 0.4875], ["Ga", 0.5, 0.0, 0.4875], ["Ga", 0.6667, 0.3333, 0.4875], ["Ga", 0.8333, 0.6667, 0.4875], ["Ga", 0.8333, 0.1667, 0.4875], ["N", 0.1667, 0.6667, 0.4738], ["N", 0.3333, 1.0, 0.4738], ["N", 0.1667, 0.1667, 0.4738], ["N", 0.3333, 0.5, 0.4738], ["N", 0.5, 0.8333, 0.4738], ["N", 0.5, 0.3333, 0.4738], ["N", 0.6667, 0.6667, 0.4738], ["N", 0.8333, 1.0, 0.4738], ["N", 0.6667, 0.1667, 0.4738], ["N", 0.8333, 0.5, 0.4738], ["N", 0.0, 0.8333, 0.4738], ["N", 1.0, 0.3333, 0.4738], ["Ga", 0.1667, 0.6667, 0.4321], ["Ga", 0.3333, 1.0, 0.4321], ["Ga", 0.1667, 0.1667, 0.4321], ["Ga", 0.3333, 0.5, 0.4321], ["Ga", 0.5, 0.8333, 0.4321], ["Ga", 0.5, 0.3333, 0.4321], ["Ga", 0.6667, 0.6667, 0.4321], ["Ga", 0.8333, 1.0, 0.4321], ["Ga", 0.6667, 0.1667, 0.4321], ["Ga", 0.8333, 0.5, 0.4321], ["Ga", 0.0, 0.8333, 0.4321], ["Ga", 1.0, 0.3333, 0.4321], ["N", 0.0, 0.5, 0.4185], ["N", 0.1667, 0.8333, 0.4185], ["N", 0.0, 0.0, 0.4185], ["N", 0.1667, 0.3333, 0.4185], ["N", 0.3333, 0.6667, 0.4185], ["N", 0.3333, 0.1667, 0.4185], ["N", 0.5, 0.5, 0.4185], ["N", 0.6667, 0.8333, 0.4185], ["N", 0.5, 0.0, 0.4185], ["N", 0.6667, 0.3333, 0.4185], ["N", 0.8333, 0.6667, 0.4185], ["N", 0.8333, 0.1667, 0.4185], ["Ga", 0.0, 0.5, 0.3767], ["Ga", 0.1667, 0.8333, 0.3767], ["Ga", 0.0, 0.0, 0.3767], ["Ga", 0.1667, 0.3333, 0.3767], ["Ga", 0.3333, 0.6667, 0.3767], ["Ga", 0.3333, 0.1667, 0.3767], ["Ga", 0.5, 0.5, 0.3767], ["Ga", 0.6667, 0.8333, 0.3767], ["Ga", 0.5, 0.0, 0.3767], ["Ga", 0.6667, 0.3333, 0.3767], ["Ga", 0.8333, 0.6667, 0.3767], ["Ga", 0.8333, 0.1667, 0.3767], ["N", 0.1667, 0.6667, 0.3631], ["N", 0.3333, 1.0, 0.3631], ["N", 0.1667, 0.1667, 0.3631], ["N", 0.3333, 0.5, 0.3631], ["N", 0.5, 0.8333, 0.3631], ["N", 0.5, 0.3333, 0.3631], ["N", 0.6667, 0.6667, 0.3631], ["N", 0.8333, 1.0, 0.3631], ["N", 0.6667, 0.1667, 0.3631], ["N", 0.8333, 0.5, 0.3631], ["N", 0.0, 0.8333, 0.3631], ["N", 1.0, 0.3333, 0.3631], ["H", 0.3333, 1.0, 0.3413], ["H", 0.1667, 0.1667, 0.3413], ["H", 0.3333, 0.5, 0.3413], ["H", 0.5, 0.8333, 0.3413], ["H", 0.6667, 0.6667, 0.3413], ["H", 0.6667, 0.1667, 0.3413], ["H", 0.8333, 0.5, 0.3413], ["H", 0.0, 0.8333, 0.3413], ["H", 1.0, 0.3333, 0.3413], ["Ga", 0.0079, 0.5055, 0.9987], ["Ga", 0.1732, 0.838, 0.0003], ["Ga", 0.0039, 0.0066, 0.9966], ["Ga", 0.1751, 0.3394, 0.001], ["Ga", 0.339, 0.6696, 0.0002], ["Ga", 0.3345, 0.1697, 0.001], ["Ga", 0.5034, 0.4992, 0.9983], ["Ga", 0.6692, 0.8377, 0.9995], ["Ga", 0.5033, 0.0016, 0.0004], ["Ga", 0.6717, 0.3351, 0.997], ["Ga", 0.8355, 0.6689, 0.0064], ["Ga", 0.8333, 0.1646, 0.9982], ["N", 0.1708, 0.67, 0.0138], ["N", 0.3375, 0.0047, 0.0144], ["N", 0.168, 0.1679, 0.014], ["N", 0.3416, 0.5044, 0.0143], ["N", 0.504, 0.8371, 0.0141], ["N", 0.5057, 0.3347, 0.0127], ["N", 0.6681, 0.6686, 0.0136], ["N", 0.8379, 0.0022, 0.0131], ["N", 0.6703, 0.1701, 0.0129], ["N", 0.8378, 0.5018, 0.013], ["N", 0.0036, 0.8386, 0.0124], ["N", 0.0027, 0.335, 0.0122], ["Ga", 0.1673, 0.6668, 0.0551], ["Ga", 0.3345, 0.0011, 0.0555], ["Ga", 0.1664, 0.1665, 0.0552], ["Ga", 0.3347, 0.5008, 0.0553], ["Ga", 0.5004, 0.834, 0.0553], ["Ga", 0.5011, 0.3337, 0.0546], ["Ga", 0.6647, 0.6668, 0.0556], ["Ga", 0.8344, 0.0008, 0.0546], ["Ga", 0.6673, 0.1672, 0.0546], ["Ga", 0.8337, 0.4981, 0.0554], ["Ga", 0.0022, 0.8365, 0.0553], ["Ga", 1.0, 0.333, 0.0545], ["N", 0.0, 0.5, 0.069], ["N", 0.1667, 0.8333, 0.069], ["N", 0.0, 0.0, 0.069], ["N", 0.1667, 0.3333, 0.069], ["N", 0.3333, 0.6667, 0.069], ["N", 0.3333, 0.1667, 0.069], ["N", 0.5, 0.5, 0.069], ["N", 0.6667, 0.8333, 0.069], ["N", 0.5, 0.0, 0.069], ["N", 0.6667, 0.3333, 0.069], ["N", 0.8333, 0.6667, 0.069], ["N", 0.8333, 0.1667, 0.069], ["Ga", 0.0, 0.5, 0.1108], ["Ga", 0.1667, 0.8333, 0.1108], ["Ga", 0.0, 0.0, 0.1108], ["Ga", 0.1667, 0.3333, 0.1108], ["Ga", 0.3333, 0.6667, 0.1108], ["Ga", 0.3333, 0.1667, 0.1108], ["Ga", 0.5, 0.5, 0.1108], ["Ga", 0.6667, 0.8333, 0.1108], ["Ga", 0.5, 0.0, 0.1108], ["Ga", 0.6667, 0.3333, 0.1108], ["Ga", 0.8333, 0.6667, 0.1108], ["Ga", 0.8333, 0.1667, 0.1108], ["N", 0.1667, 0.6667, 0.1244], ["N", 0.3333, 1.0, 0.1244], ["N", 0.1667, 0.1667, 0.1244], ["N", 0.3333, 0.5, 0.1244], ["N", 0.5, 0.8333, 0.1244], ["N", 0.5, 0.3333, 0.1244], ["N", 0.6667, 0.6667, 0.1244], ["N", 0.8333, 1.0, 0.1244], ["N", 0.6667, 0.1667, 0.1244], ["N", 0.8333, 0.5, 0.1244], ["N", 0.0, 0.8333, 0.1244], ["N", 1.0, 0.3333, 0.1244], ["Ga", 0.1667, 0.6667, 0.1661], ["Ga", 0.3333, 1.0, 0.1661], ["Ga", 0.1667, 0.1667, 0.1661], ["Ga", 0.3333, 0.5, 0.1661], ["Ga", 0.5, 0.8333, 0.1661], ["Ga", 0.5, 0.3333, 0.1661], ["Ga", 0.6667, 0.6667, 0.1661], ["Ga", 0.8333, 1.0, 0.1661], ["Ga", 0.6667, 0.1667, 0.1661], ["Ga", 0.8333, 0.5, 0.1661], ["Ga", 0.0, 0.8333, 0.1661], ["Ga", 1.0, 0.3333, 0.1661], ["N", 0.0, 0.5, 0.1798], ["N", 0.1667, 0.8333, 0.1798], ["N", 0.0, 0.0, 0.1798], ["N", 0.1667, 0.3333, 0.1798], ["N", 0.3333, 0.6667, 0.1798], ["N", 0.3333, 0.1667, 0.1798], ["N", 0.5, 0.5, 0.1798], ["N", 0.6667, 0.8333, 0.1798], ["N", 0.5, 0.0, 0.1798], ["N", 0.6667, 0.3333, 0.1798], ["N", 0.8333, 0.6667, 0.1798], ["N", 0.8333, 0.1667, 0.1798], ["Ga", 0.0, 0.5, 0.2215], ["Ga", 0.1667, 0.8333, 0.2215], ["Ga", 0.0, 0.0, 0.2215], ["Ga", 0.1667, 0.3333, 0.2215], ["Ga", 0.3333, 0.6667, 0.2215], ["Ga", 0.3333, 0.1667, 0.2215], ["Ga", 0.5, 0.5, 0.2215], ["Ga", 0.6667, 0.8333, 0.2215], ["Ga", 0.5, 0.0, 0.2215], ["Ga", 0.6667, 0.3333, 0.2215], ["Ga", 0.8333, 0.6667, 0.2215], ["Ga", 0.8333, 0.1667, 0.2215], ["N", 0.1667, 0.6667, 0.2352], ["N", 0.3333, 1.0, 0.2352], ["N", 0.1667, 0.1667, 0.2352], ["N", 0.3333, 0.5, 0.2352], ["N", 0.5, 0.8333, 0.2352], ["N", 0.5, 0.3333, 0.2352], ["N", 0.6667, 0.6667, 0.2352], ["N", 0.8333, 1.0, 0.2352], ["N", 0.6667, 0.1667, 0.2352], ["N", 0.8333, 0.5, 0.2352], ["N", 0.0, 0.8333, 0.2352], ["N", 1.0, 0.3333, 0.2352], ["H", 0.3333, 1.0, 0.2569], ["H", 0.1667, 0.1667, 0.2569], ["H", 0.3333, 0.5, 0.2569], ["H", 0.5, 0.8333, 0.2569], ["H", 0.6667, 0.6667, 0.2569], ["H", 0.6667, 0.1667, 0.2569], ["H", 0.8333, 0.5, 0.2569], ["H", 0.0, 0.8333, 0.2569], ["H", 1.0, 0.3333, 0.2569], ["O", 0.9385, 0.2582, 0.8372], ["Y", 0.3164, 0.9668, 0.6692], ["Y", 0.97, 0.9472, 0.8471], ["Y", 0.0312, 0.433, 0.8019], ["Y", 0.6728, 0.6572, 0.6649], ["O", 0.3631, 0.6329, 0.7019], ["O", 0.1381, 0.8756, 0.8511], ["O", 0.4839, 0.1601, 0.9144], ["O", 0.3594, 0.6837, 0.9044], ["O", 0.683, 0.8327, 0.6907], ["O", 0.3006, 0.1484, 0.6405], ["Y", 0.6622, 0.4494, 0.8054], ["O", 0.4709, 0.5057, 0.7543], ["O", 0.5162, 0.2354, 0.8571], ["Y", 0.9019, 0.9122, 0.7073], ["Ta", 0.2332, 0.8246, 0.8261], ["Y", 0.6933, 0.2158, 0.8445], ["O", 0.8482, 0.689, 0.6967], ["O", 0.1733, 0.759, 0.7076], ["Y", 0.2226, 0.8884, 0.7508], ["O", 0.3369, 0.6813, 0.7539], ["O", 0.669, 0.8359, 0.9609], ["O", 0.4865, 0.0003, 0.961], ["O", 0.1953, 0.8562, 0.9617], ["N", 0.4626, 0.0056, 0.7589], ["Ta", 0.1865, 0.597, 0.7188], ["O", 0.6822, 0.3338, 0.6398], ["O", 0.5305, 0.5039, 0.9597], ["O", 0.8752, 0.7301, 0.8642], ["O", 0.3697, 0.6924, 0.6388], ["O", 0.7486, 0.5158, 0.8977], ["Y", 0.5466, 0.8247, 0.7252], ["O", 0.1715, 0.2651, 0.7444], ["Y", 0.5957, 0.1487, 0.7217], ["O", 0.43, 0.3086, 0.8031], ["N", 0.3776, 0.8141, 0.8503], ["O", 0.7863, 0.1263, 0.6384], ["O", 0.5673, 0.3022, 0.7509], ["O", 0.6822, 0.8112, 0.6339], ["O", 0.7074, 0.7698, 0.9089], ["Y", 0.5059, 0.658, 0.9346], ["O", 0.1838, 0.4037, 0.8697], ["Y", 0.6017, 0.9259, 0.6554], ["Ta", 0.2642, 0.6154, 0.8699], ["Ta", 0.3852, 0.5727, 0.7777], ["N", 0.7475, 0.8526, 0.7511], ["O", 0.1279, 0.6116, 0.8385], ["O", 0.5699, 0.4675, 0.6974], ["Y", 0.7685, 0.0399, 0.782], ["O", 0.8475, 0.2918, 0.8869], ["N", 0.0159, 0.03, 0.956], ["Y", 0.5631, 0.3792, 0.926], ["Y", 0.1974, 0.6891, 0.9346], ["O", 0.0926, 0.572, 0.8948], ["O", 0.0161, 0.8818, 0.7443], ["Y", 0.9993, 0.6797, 0.665], ["N", 0.1255, 0.2827, 0.6387], ["N", 0.2452, 0.4373, 0.8014], ["O", 0.4153, 0.1545, 0.6979], ["O", 0.3622, 0.0131, 0.8152], ["Y", 0.8699, 0.3212, 0.6626], ["Y", 0.372, 0.3796, 0.8444], ["Ta", 0.4608, 0.1434, 0.7829], ["Y", 0.1547, 0.1936, 0.7894], ["N", 0.0815, 0.4566, 0.6925], ["O", 0.0651, 0.4925, 0.7511], ["O", 0.3453, 0.6687, 0.9617], ["O", 0.9957, 0.5069, 0.6381], ["O", 0.2804, 0.1064, 0.764], ["O", 0.2462, 0.1749, 0.9062], ["O", 0.2209, 0.3486, 0.9629], ["Y", 0.5003, 0.3135, 0.6626], ["O", 0.5035, 0.9522, 0.6948], ["O", 0.6503, 0.9992, 0.8251], ["O", 0.2877, 0.3131, 0.6859], ["O", 0.504, 0.5069, 0.8982], ["O", 0.9869, 0.1371, 0.6921], ["O", 0.917, 0.0594, 0.8799], ["Y", 0.9304, 0.569, 0.8674], ["O", 0.2731, 0.9041, 0.9094], ["O", 0.4737, 0.0076, 0.6369], ["O", 0.4137, 0.6038, 0.8509], ["O", 0.8359, 0.6636, 0.6375], ["Ta", 0.6822, 0.637, 0.8788], ["O", 0.1835, 0.1527, 0.8427], ["Y", 0.3227, 0.0785, 0.8737], ["O", 0.8339, 0.4412, 0.8301], ["Ta", 0.9925, 0.2532, 0.8749], ["O", 0.1625, 0.8226, 0.6381], ["O", 0.7883, 0.6117, 0.7729], ["O", 0.6867, 0.8036, 0.8557], ["Ta", 0.358, 0.0257, 0.9405], ["O", 0.6464, 0.234, 0.7997], ["Ta", 0.1542, 0.1971, 0.9381], ["Y", 0.3734, 0.3009, 0.7296], ["O", 0.4855, 0.4891, 0.64], ["O", 0.1517, 0.7661, 0.7896], ["O", 0.9631, 0.2321, 0.7799], ["Ta", 0.1385, 0.1661, 0.6669], ["O", 0.6993, 0.351, 0.958], ["O", 0.528, 0.7274, 0.7991], ["O", 0.609, 0.5314, 0.8429], ["O", 0.0898, 0.9716, 0.6769], ["Ta", 0.5441, 0.8075, 0.8359], ["Y", 0.8696, 0.3375, 0.9353], ["Y", 0.8221, 0.981, 0.9312], ["O", 0.7588, 0.1032, 0.7369], ["Ta", 0.8694, 0.8154, 0.7713], ["O", 0.0274, 0.2466, 0.919], ["Y", 0.9862, 0.2732, 0.7317], ["Y", 0.2806, 0.5009, 0.6626], ["N", 0.9265, 0.956, 0.8004], ["Y", 0.733, 0.5033, 0.7262], ["O", 0.3224, 0.1628, 0.9605], ["O", 0.8184, 0.153, 0.959], ["O", 0.019, 0.5156, 0.9594], ["O", 0.769, 0.3491, 0.7021]]}, "definitions": "The barrier for holes is the channel's valence edge less the insulator's, and that for electrons is the insulator's conduction edge less the channel's. By our own rule, the glass's valence edge passes over one filled level for every 20 anions, which in oxides usually puts it 0.2 to 0.7 eV under the highest, and with nitrogen can put it further. Its conduction edge passes over up to as many empty levels that are spread over fewer than ten atoms.", "run_times": ["r²SCAN and HSE06 on the channel's crystal (4 atoms): 11 s on 16 vCPUs (Intel Xeon).", "melt, quench and vibrations of the glass with PET-MAD, 6 runs (98 atoms): 723 to 1,989 s each on 4 vCPUs (AMD EPYC, Intel Xeon).", "r²SCAN relaxation of the glass in the DFT code, 6 runs (98 atoms): 252 to 1,054 s each on 16 vCPUs (AMD EPYC, Intel Xeon).", "levels of the glass in the DFT code, once with HSE06 and twice with dielectric-dependent PBE0, 6 runs (98 atoms): 212 to 348 s each on 16 vCPUs (AMD EPYC, Intel Xeon).", "melt and quench of the insulator on the channel with PET-MAD, 10 runs (285 atoms): 1,386 to 3,590 s each on 16 vCPUs (AMD EPYC).", "r²SCAN relaxation of the stack in the DFT code, 10 runs (375 atoms): 391 to 868 s each on 16 vCPUs (AMD EPYC, Intel Xeon)."]}